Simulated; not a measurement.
{"material": "amorphous Hf₅₂Si₂₆La₂₂ oxide", "family": "amorphous high-κ oxides", "design": {"base": "Hf", "second": "Si", "second_percent": 26, "third": "La", "third_percent": 22, "fourth": null, "fourth_percent": 0, "nitrogen": 0}, "nominal_atomic_percent": {"Hf": 17.99, "La": 7.61, "O": 65.4, "Si": 9.0}, "method": "One cell of this glass, which learned potentials quenched from the melt and DFT then relaxed. One cell's values scatter about the glass's. Springs kept the hot anions from pairing. So fast a quench leaves more disorder than a real glass has, and the composition may really crystallise or unmix. VASP then calculated the cells in r²SCAN+rVV10 at one k-point, without spin. A cell counts as relaxed if no force is over 0.15 eV/Å. A learned potential proposes how the ions follow a strain or a field, and directions in which it slides are pinned. That can leave one cell's modulus a fifth too high. The moduli are Voigt's averages, an upper bound. Neighbours are counted within 1.32 times the cation's usual distance to its three nearest anions, and their means are over the cations. The mean bond length averages each kind of bond's median. The formation energy is from the elements' crystals and molecules, whose runs had their own cutoff and k-meshes, with no correction. The electrons' responses are plain r²SCAN's. The spectrum is of independent electrons on a finer mesh, with the empty bands raised by HSE06's shift. Tauc's line is fitted where α is 30,000 to 200,000 per cm, and no gap is given where it ends well below the cells' lowest transitions. The index is at 633 nm, from ε∞ in a finite field, with that spectrum's dispersion.", "check_against_measurements": {"summary": "Against measurements on dense films and bulk glasses of oxides and oxynitrides, this method's mean error, and its root-mean-square error in a change, were: density 1% low and 5% (45 cases); Young's modulus 18% low and 21% (29 cases); index 1% high and 3% (34 cases); dielectric constant κ 3% low and 37% (76 cases); Tauc gap 13% low and 23% (31 cases, and 1 with no value). Over amorphous materials of all sorts, they were 1% high and 2% for 50 bond lengths, and 1% high and 13% for 53 coordination numbers. No formation energy or thermal conductivity was compared.", "properties": {"density": {"bar": "met", "least_change_taken_as_resolved": "12%"}, "Young's modulus": {"bar": "missed, with an error in a change of 21% (23% among films), against a bar of 11% and 64% for predicting no change", "least_change_taken_as_resolved": "26%"}, "refractive index": {"bar": "missed, with an error in a change of 4.1% among films, against a bar of 3.5% and 19% for predicting no change", "least_change_taken_as_resolved": "7%"}, "dielectric constant κ": {"bar": "missed, with an error in a change of 37% (45% among films), against a bar of 15% and 90% for predicting no change", "least_change_taken_as_resolved": "57%"}, "Tauc gap": {"bar": "missed, with an error in a change of 23%, against a bar of 9% and 39% for predicting no change", "least_change_taken_as_resolved": "26%"}, "mean bond length": {"bar": "missed, with an error in a change of 2.7% among films, against a bar of 2% and 22% for predicting no change", "least_change_taken_as_resolved": "4%"}, "mean coordination number": {"bar": "missed, with an error in a change of 13% (15% among films), against a bar of 10% and 69% for predicting no change", "least_change_taken_as_resolved": "17%"}}}, "atoms_in_the_cell": {"Hf": 18, "La": 8, "O": 66, "Si": 9}, "density_g_per_cm3": 6.907, "youngs_modulus_gpa": 112.018, "mean_coordination": 5.8, "mean_bond_length_angstrom": 2.134, "formation_energy_ev_per_atom": -3.566, "bulk_modulus_gpa": 95.123, "shear_modulus_gpa": 42.961, "failures": [], "structure_from_the_learned_potential": {"cubic_cell_side_angstrom": 11.058, "positions_angstrom": {"Hf": [[1.535, 5.467, 10.983], [6.835, 4.566, 7.669], [3.878, 10.377, 10.306], [5.492, 2.667, 4.798], [8.266, 7.523, 4.93], [9.145, 5.137, 10.228], [7.41, 10.763, 6.31], [9.972, 8.679, 10.762], [8.005, 4.703, 2.72], [0.383, 3.108, 2.165], [1.888, 0.818, 5.027], [5.045, 5.826, 4.986], [4.187, 4.16, 2.143], [0.826, 2.847, 8.254], [3.733, 5.167, 8.327], [2.063, 4.177, 5.409], [9.864, 5.163, 6.989], [6.029, 3.071, 10.524]], "La": [[7.044, 7.856, 8.73], [4.069, 1.486, 7.65], [10.966, 6.531, 3.324], [10.763, 9.575, 6.412], [3.389, 8.579, 6.828], [9.68, 10.552, 2.83], [9.587, 2.247, 4.974], [6.476, 9.064, 1.568]], "O": [[9.166, 0.473, 7.317], [5.183, 2.165, 2.81], [0.269, 7.145, 10.122], [4.738, 10.101, 3.541], [4.08, 10.182, 8.366], [5.485, 4.129, 6.163], [2.622, 8.942, 10.838], [10.697, 1.514, 9.171], [4.303, 6.237, 1.897], [2.66, 3.686, 7.377], [10.512, 4.383, 8.868], [5.618, 4.729, 0.561], [1.198, 2.839, 4.098], [4.026, 2.786, 0.451], [6.275, 1.428, 6.168], [10.871, 4.642, 0.514], [9.543, 6.04, 5.26], [5.058, 3.625, 8.721], [8.465, 0.14, 4.748], [8.334, 8.828, 6.516], [8.312, 5.897, 8.202], [10.165, 1.684, 2.563], [3.563, 5.989, 6.454], [1.557, 6.95, 1.329], [5.551, 6.16, 8.288], [2.525, 0.514, 3.159], [6.016, 4.713, 3.48], [8.724, 7.158, 10.371], [7.504, 2.58, 3.601], [6.855, 8.705, 3.927], [6.05, 9.978, 10.512], [3.634, 5.828, 10.408], [1.854, 5.978, 8.727], [8.246, 4.736, 0.845], [4.242, 10.738, 1.21], [4.468, 7.762, 4.665], [8.262, 0.672, 9.929], [1.413, 1.903, 0.914], [1.435, 8.602, 8.073], [7.581, 3.847, 9.489], [1.994, 3.503, 9.944], [5.689, 1.225, 9.599], [9.942, 4.27, 3.19], [7.03, 2.317, 0.967], [10.69, 6.995, 7.497], [3.715, 1.895, 5.372], [5.781, 7.401, 10.951], [0.29, 9.178, 1.137], [2.147, 9.995, 5.671], [9.988, 9.927, 9.208], [8.362, 3.802, 6.572], [2.877, 1.037, 9.939], [8.325, 6.621, 3.009], [11.027, 0.336, 4.893], [6.754, 6.438, 5.819], [1.271, 5.821, 4.876], [6.969, 10.278, 8.264], [8.675, 9.355, 0.98], [2.21, 4.375, 1.636], [2.598, 9.07, 2.425], [5.582, 9.705, 6.009], [3.707, 4.296, 4.153], [0.165, 3.684, 6.469], [7.153, 0.14, 2.367], [1.608, 1.361, 7.076], [10.049, 8.553, 4.313]], "Si": [[6.795, 0.049, 9.616], [6.744, 1.676, 2.399], [5.415, 9.06, 4.555], [0.807, 7.211, 8.559], [2.567, 2.294, 10.948], [3.462, 10.448, 2.587], [1.803, 8.539, 1.123], [9.541, 0.445, 8.912], [4.868, 6.193, 0.376]]}}, "structure_relaxed_by_dft": {"cubic_cell_side_angstrom": 11.064, "positions_angstrom": {"Hf": [[1.522, 5.46, 10.978], [6.834, 4.564, 7.669], [3.889, 10.375, 10.307], [5.49, 2.658, 4.81], [8.277, 7.509, 4.943], [9.135, 5.151, 10.221], [7.42, 10.77, 6.312], [9.984, 8.695, 10.761], [7.995, 4.699, 2.719], [0.381, 3.114, 2.157], [1.893, 0.824, 5.028], [5.044, 5.816, 4.992], [4.168, 4.159, 2.152], [0.835, 2.866, 8.261], [3.731, 5.158, 8.337], [2.06, 4.196, 5.422], [9.86, 5.165, 7.0], [6.034, 3.082, 10.536]], "La": [[7.04, 7.869, 8.719], [4.072, 1.484, 7.654], [10.951, 6.539, 3.291], [10.774, 9.586, 6.431], [3.394, 8.571, 6.824], [9.69, 10.547, 2.847], [9.619, 2.265, 4.974], [6.488, 9.073, 1.566]], "O": [[9.172, 0.486, 7.317], [5.198, 2.161, 2.819], [0.274, 7.149, 10.136], [4.761, 10.09, 3.526], [4.093, 10.168, 8.361], [5.481, 4.124, 6.171], [2.63, 8.942, 10.846], [10.708, 1.537, 9.18], [4.28, 6.233, 1.908], [2.668, 3.675, 7.388], [10.527, 4.395, 8.88], [5.603, 4.737, 0.559], [1.189, 2.841, 4.113], [4.029, 2.786, 0.464], [6.262, 1.422, 6.199], [10.868, 4.634, 0.522], [9.548, 6.016, 5.258], [5.066, 3.623, 8.734], [8.467, 0.155, 4.747], [8.334, 8.833, 6.523], [8.306, 5.894, 8.204], [10.177, 1.682, 2.569], [3.546, 5.964, 6.449], [1.566, 6.938, 1.328], [5.535, 6.169, 8.276], [2.55, 0.521, 3.162], [6.011, 4.727, 3.477], [8.734, 7.184, 10.341], [7.511, 2.592, 3.625], [6.872, 8.69, 3.931], [6.065, 9.972, 10.505], [3.62, 5.829, 10.413], [1.844, 5.966, 8.723], [8.234, 4.83, 0.844], [4.255, 10.743, 1.197], [4.483, 7.755, 4.671], [8.259, 0.713, 9.924], [1.414, 1.899, 0.913], [1.437, 8.599, 8.074], [7.588, 3.856, 9.5], [2.009, 3.507, 9.954], [5.679, 1.223, 9.634], [9.937, 4.268, 3.178], [7.061, 2.381, 0.994], [10.679, 7.001, 7.508], [3.715, 1.877, 5.377], [5.76, 7.412, 10.963], [0.289, 9.153, 1.146], [2.165, 10.0, 5.661], [9.996, 9.958, 9.219], [8.366, 3.797, 6.584], [2.892, 1.035, 9.937], [8.332, 6.617, 3.027], [11.035, 0.322, 4.892], [6.762, 6.418, 5.829], [1.28, 5.827, 4.833], [6.979, 10.303, 8.264], [8.684, 9.365, 0.972], [2.191, 4.373, 1.653], [2.608, 9.075, 2.425], [5.596, 9.703, 6.011], [3.715, 4.268, 4.167], [0.174, 3.71, 6.477], [7.17, 0.153, 2.359], [1.589, 1.374, 7.066], [10.059, 8.539, 4.33]], "Si": [[6.8, 0.057, 9.624], [6.764, 1.691, 2.407], [5.429, 9.056, 4.554], [0.803, 7.209, 8.566], [2.575, 2.288, 10.955], [3.478, 10.454, 2.582], [1.813, 8.528, 1.126], [9.549, 0.47, 8.917], [4.85, 6.199, 0.385]]}}, "run_times": ["melt and quench on the learned potential PET-MAD-S 1.6 (with VASP's single points, to correct its pressure), 6 runs (96 to 101 atoms): 4,659 to 8,753 s each on 4 vCPUs (AMD EPYC, Intel Xeon).", "r²SCAN+rVV10 relaxation in VASP, 6 runs (96 to 101 atoms): 465 to 3,992 s each on 16 vCPUs (AMD EPYC).", "r²SCAN response to a field in VASP, 4 runs (96 to 101 atoms): 1,265 to 2,604 s each on 16 vCPUs (AMD EPYC, Intel Xeon).", "r²SCAN+rVV10 force constants in VASP, 4 runs (96 to 101 atoms): 680 to 2,619 s each on 16 vCPUs (AMD EPYC, Intel Xeon).", "r²SCAN+rVV10 elastic constants in VASP, 6 runs (96 to 101 atoms): 1,608 to 3,398 s each on 16 vCPUs (AMD EPYC, Intel Xeon).", "HSE06 levels in VASP, 4 runs (96 to 101 atoms): 178 to 371 s each on 16 vCPUs (AMD EPYC, Intel Xeon).", "r²SCAN optical spectrum in VASP, 4 runs (96 to 101 atoms): 970 to 1,232 s each on 16 vCPUs (AMD EPYC, Intel Xeon)."]}